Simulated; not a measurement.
{"formula": "NiIr5Ga4", "space_group": "P4/mmm", "property": "Mössbauer parameters", "of": {"nucleus": "193Ir"}, "method": {"name": "r²SCAN", "program": "dft", "known_error": "These runs use the DFT code's usual PAW data, as the ground state did."}, "notes": ["The hyperfine field rests on the calculated magnetic order, leaves out its orbital and dipolar parts, which can be as large, and isn't given as a value. It has hardly been tested at this nucleus, and may be several times off.", "Spin–orbit coupling is left out, which can move the gradients at and beside Ir. In our tests it moved some heavy elements' by next to nothing, and Bi's in Bi₂Se₃ by over half.", "The gradients are those of the magnetic state, whose order, uneven filling of the orbitals or slight distortion can give a site a gradient or an asymmetry that the structure's symmetry forbids.", "The remaining notes are on the crystal's structure and ground state.", "r²SCAN can give a metal moments that are too large, or that the real one lacks, and can choose the wrong order."], "caution": "The crystal's structure or ground state is in some doubt; see the notes after the results.", "structure": {"cell": {"a": 3.018, "c": 14.917}, "sites": [["Ni", "1a", 0, 0, 0], ["Ir", "1d", 0.5, 0.5, 0.5], ["Ir", "2h", 0.5, 0.5, 0.0968], ["Ir", "2h", 0.5, 0.5, 0.2986], ["Ga", "2g", 0, 0, 0.1925], ["Ga", "2g", 0, 0, 0.3978]], "relaxed_in": "r²SCAN", "starting_structure": "a calculated one from the Alexandria database"}, "values": {"sites": {"Ir1": {"isomer_shift_mm_per_s": -1.25, "quadrupole_splitting_mm_per_s": -0.27, "Vzz_1e21_V_per_m2": -1.72, "asymmetry": 0, "Vzz_axis": "along c", "contact_hyperfine_field_T": null}, "Ir2": {"isomer_shift_mm_per_s": -0.76, "quadrupole_splitting_mm_per_s": -0.32, "Vzz_1e21_V_per_m2": -2.08, "asymmetry": 0, "Vzz_axis": "along c", "contact_hyperfine_field_T": null}, "Ir3": {"isomer_shift_mm_per_s": -1.26, "quadrupole_splitting_mm_per_s": -0.32, "Vzz_1e21_V_per_m2": -2.06, "asymmetry": 0, "Vzz_axis": "along c", "contact_hyperfine_field_T": null}}, "mean_isomer_shift_mm_per_s": -1.06}, "ground_state": {"method": "r²SCAN", "program": "dft", "energy_above_hull_meV_per_atom": 30, "magnetic_order": "ferromagnetic", "kind_of_order_is_decided_in_this_method": false}, "notes_on_the_results": {"notes": ["The parameters are for atoms at rest. Velocities are for the γ ray of 73 keV. The splitting has the sign of eQVzz, for the ground level's tabulated quadrupole moment Q of +751 mb (Stone, IAEA, INDC(NDS)-0833, 2021). A site's number counts its element's sites in the structure's order.", "At Ir1 the calculation gives a contact hyperfine field of −3.2 T, counted as positive along the crystal's net spin moment.", "At Ir2 the calculation gives a contact hyperfine field of −51.7 T, counted as positive along the crystal's net spin moment.", "At Ir3 the calculation gives a contact hyperfine field of +2.6 T, counted as positive along the crystal's net spin moment.", "By Löwdin's projections in the DFT code, Ir1's d orbitals hold 8.14 electrons, and dxy + dx²−y² − (dxz + dyz)/2 − dz² is +0.01, with z along the axis of Vzz; Ir2's d orbitals hold 8.13 electrons, and dxy + dx²−y² − (dxz + dyz)/2 − dz² is −0.02, with z along the axis of Vzz; Ir3's d orbitals hold 8.14 electrons, and dxy + dx²−y² − (dxz + dyz)/2 − dz² is 0.00, with z along the axis of Vzz. These counts move charge from anions to cations, so they compare only between sites with like neighbours, and to about 0.03 electron. A positive imbalance makes Vzz more positive, but uneven p orbitals, which aren't counted, often outweigh it.", "The isomer shift is against Ir metal, from the density at the nucleus by a straight line that is fitted to the measured shifts of 7 sites. So few sites make the known error itself unsure, and five of them are complex ions, which we calculated in salts of our own choice.", "The remaining notes are on the crystal's structure and ground state.", "The magnetic order is undecided, since the lowest states are too close to rank with confidence."]}, "run_times": {"this_property": ["r²SCAN single point with electric field gradients (10 atoms, 2,888 k-points, spin-polarised): 1.7 min on 16 vCPUs (Intel Xeon).", "r²SCAN single point with electric field gradients on a coarser k-mesh as a check (10 atoms, 1,350 k-points, spin-polarised): 3.1 min on 4 vCPUs (Intel Xeon).", "r²SCAN single point (10 atoms, 676 k-points, spin-polarised): 26 s on 16 vCPUs (AMD EPYC).", "Together these used 47 vCPU-minutes."]}}